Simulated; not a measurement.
{"formula": "Ni2MnGe", "space_group": "P4/mmm", "property": "Bader charges", "method": {"name": "r²SCAN, with Bader's analysis of the density", "program": "our DFT code", "known_error": "In our tests on over 100 crystals, our DFT code's and VASP's mean charges of an element differed by 0.01 e in the median, and by about 0.3 e at most, in perchlorates, where our DFT code's match a calculation with all the electrons."}, "notes": ["A Bader charge is not an oxidation state: in a salt it's usually smaller, and in an alloy it also counts how the atoms share the space.", "Our own script averages the atoms' charges, and gives any maximum of the density on a bond between two like atoms of a non-metal or metalloid to those atoms.", "Electrons between the atoms, as in an electride, count as an atom's unless the density has a maximum there.", "The remaining notes are on the crystal's structure and ground state.", "r²SCAN can give a metal moments that are too large, or that the real one lacks, and can choose the wrong order."], "caution": "The crystal's structure or ground state is in some doubt; see the notes after the results.", "structure": {"cell": {"a": 3.769, "c": 3.408}, "sites": [["Ni", "2e", 0, 0.5, 0.5], ["Mn", "1a", 0, 0, 0], ["Ge", "1c", 0.5, 0.5, 0]], "relaxed_in": "r²SCAN", "starting_structure": "a calculated one from the Alexandria database"}, "values": {"mean_charges_e": {"Ni": -0.28, "Mn": 0.71, "Ge": -0.14}, "mean_basin_volumes_Å3": {"Ni": 11.9, "Mn": 10.3, "Ge": 14.2}}, "ground_state": {"method": "r²SCAN", "program": "our DFT code", "energy_above_hull_meV_per_atom": 50, "magnetic_order": "antiferromagnetic", "kind_of_order_is_decided_in_this_method": false}, "notes_on_the_results": {"notes": ["The remaining notes are on the crystal's structure and ground state.", "Another structure of this formula, one from the Materials Project in space group Fm-3m, lies 26 meV per atom below the crystal.", "The magnetic order is undecided, since the lowest states are too close to rank with confidence."]}, "run_times": {"this_property": ["Our DFT code, r²SCAN single point with Bader charges (16 atoms, 1,280 k-points, spin-polarised): 2.0 min on 16 vCPUs (Intel Xeon)."]}}